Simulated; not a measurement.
{"formula": "La5Ag2Sn", "space_group": "I4/mcm", "property": "a calculation that gave no result", "of": {"calculation": "magnetocrystalline anisotropy", "settings": {"functional": "r2SCAN", "self-consistent": false}}, "method": {"name": "magnetocrystalline anisotropy, for the crystal as relaxed in r²SCAN", "program": "dft"}, "caution": "The crystal's structure or ground state is in some doubt; see the notes after the results.", "structure": {"cell": {"a": 8.547, "c": 13.738}, "sites": [["La", "4c", 0, 0, 0], ["La", "16l", 0.1594, 0.6594, 0.1493], ["Ag", "8h", 0.3713, 0.8713, 0], ["Sn", "4a", 0, 0, 0.25]], "relaxed_in": "r²SCAN", "starting_structure": "a calculated one from the Alexandria database"}, "ground_state": {"method": "r²SCAN", "program": "dft", "energy_above_hull_meV_per_atom": 12, "magnetic_order": "ferromagnetic"}, "notes_on_the_results": {"notes": ["The anisotropy is not settled, since the spins' response to spin–orbit coupling could not be solved.", "The remaining notes are on the crystal's structure and ground state.", "DFT often gives a metal weak moments that the real one lacks, so this one's may not be real."]}, "run_times": {"this_calculation": ["r²SCAN single point with force-theorem magnetic anisotropy, stopped by an error (16 atoms, 75 k-points, spin-polarised): 41 s on 16 vCPUs (AMD EPYC)."]}}